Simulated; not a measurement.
{"formula": "Mg5Ag4Bi", "space_group": "P4/mmm", "property": "optical response and colour of a metal", "method": {"name": "r²SCAN", "program": "dft", "known_error": "In our tests on 21 metals, its reflectance near 633 nm missed the measured one by 4 percentage points in the median, but by 19 to 28 in copper, TiN and AuAl₂, and in an earlier test by 38 in VN."}, "notes": ["The spectrum is that of independent particles, without local fields or spin–orbit coupling. The free electrons' damping isn't calculated, but taken as 0.1 eV. The transitions between bands are smeared by 0.1 eV, and their lifetimes, which would smooth peaks and dips, are left out.", "A reflectance is a flat surface's at normal incidence, and the colour is that of its mirror reflection in daylight. They and ε are means over polarisations. The film is free-standing and has that mean ε, and the sunlight is AM1.5G. The sphere is far smaller than the wavelength, and a value for a range is a mean over photon energy.", "r²SCAN puts the filled d bands of Ag too high, so any transitions from them begin too low, in a true metal by some tenths of an eV.", "The lowest plasmon is taken as the first energy at which ε₁ rises through zero with an ε₂ under 2, or under 5 if that zero is sharp. The strongest peak of energy loss can lie far higher. Over 8 eV ε₁ often grazes zero, so the plasmon can be many eV wide, and another zero could have counted. Its energy hasn't been tested against measurement."], "values": {"unscreened_plasma_energy_of_free_electrons_eV": 6.54, "least_unscreened_plasma_energy_over_polarisations_eV": 5.42, "polarisation_of_plasmon_and_onset": "across c", "lowest_plasmon_eV": 9.6, "interband_onset_eV": null, "reflectance_percent": {"450 nm": 81, "550 nm": 83, "633 nm": 82, "650 nm": 81}, "permittivity_at_633_nm": {"ε1": -26, "ε2": 17}, "interband_ε2": {"0.5 eV": 142, "0.75 eV": 87, "1 eV": 47, "1.25 eV": 28, "1.5 eV": 21, "2 eV": 15, "3 eV": 4.5, "5 eV": 2.8}, "plasmonic_quality_−ε1/ε2_at_633_nm": 1.5, "colour_CIELAB": {"L*": 93, "a*": -1, "b*": 1, "C*": 1}, "sunlight_absorbed_by_an_opaque_piece_percent": 17, "daylight_through_a_10_nm_film_percent": 24, "width_of_hyperbolic_range_eV": 0.0, "absorption_of_a_small_sphere_in_water_um2_per_um3": {"400 to 700 nm": 11, "700 to 1350 nm": 2.2}, "mean_interband_ε2_from_800_to_2500_nm": 59}, "structure": {"cell": {"a": 3.363, "c": 17.488}, "sites": [["Mg", "1a", 0, 0, 0], ["Mg", "2g", 0, 0, 0.1838], ["Mg", "2g", 0, 0, 0.3666], ["Ag", "2h", 0.5, 0.5, 0.0922], ["Ag", "2h", 0.5, 0.5, 0.2751], ["Bi", "1d", 0.5, 0.5, 0.5]], "relaxed_in": "r²SCAN", "starting_structure": "a calculated one from the Alexandria database"}, "ground_state": {"method": "r²SCAN", "program": "dft", "energy_above_hull_meV_per_atom": 60, "magnetic_order": "none"}, "notes_on_the_results": {"notes": ["The free electrons' plasma energy is 6.54 eV (7.0 across c and 5.4 along c). The plasmon is given for light polarised across c, where the crystal conducts best. With the transitions between bands, the lowest plasmon lies at 9.60 eV, where that polarisation's ε₁ rises through zero and ε₂, with the free electrons' part, is 1.0.", "For light polarised across c, the ε₂ of the transitions between bands is already over 1 at 0.3 eV, the lowest energy that is looked at, so no onset is given. A clear window, in which it stays under 1 just above the plasmon, is looked for only where the plasmon lies under 5 eV.", "At 633 nm, depending on the polarisation, it reflects 80% across c and 85% along c, a contrast of 5 points.", "Between 0.5 and 5 eV, a small sphere of it in water absorbs with its most prominent peak at 4.32 eV, where its cross-section for each volume is 142 μm² per μm³ and ε is −3.5 + 3.0i for the polarisation that absorbs most. By 5 eV that cross-section has risen further, to 183. The sphere's plasmon needs ε₁ near −3.5 and a small ε₂."]}, "run_times": {"this_property": ["r²SCAN single point with independent-particle optics (10 atoms, 324 k-points, 162-point k-mesh for the optics, 130 bands, k·p interpolation between the k-points): 81 s on 4 vCPUs (AMD EPYC)."]}}